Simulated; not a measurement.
{"formula": "RaCa(BO3)F", "space_group": "Cm", "property": "relaxed structure and formation energy", "method": {"name": "r²SCAN", "program": "dft", "known_error": "On oxides and halides in our tests, it missed measured formation enthalpies by 0.07 eV per atom and volumes by 1% on average."}, "notes": ["A learned potential took the relaxation's first steps, and DFT finished it. No distortion of lower symmetry was looked for, except any that an order of spins or orbitals brings, so the crystal may be unstable against one.", "The values with spin–orbit coupling rest on a further run, with no atom moved. All the others leave it out.", "The hull is built from a list of measured and predicted phases of these elements, in the same method. Most of those were relaxed by a learned potential and then loosely by DFT, which in a few left the potential's cell as it was.", "A label such as Ra1 counts that element's sites, in the structure's order.", "Our list of phases has no other structure of this formula, so none was compared.", "Nearly all the compounds of Ra from which the hull is built are copies of like elements' compounds, so a missing competing phase is likelier than usual.", "Radium has no stable isotope, so this crystal is radioactive.", "The gap in r²SCAN is typically 20 to 30% too narrow, by our tests."], "values": {"formation_energy_eV_per_atom": -3.308, "energy_above_hull_meV_per_atom": 0, "cohesive_energy_eV_per_atom": 6.04, "band_gap_eV": 4.13, "gap_is_direct": false, "least_direct_gap_eV": 4.16, "density_g_per_cm3": 5.37, "volume_Å3_per_atom": 15.19, "magnetic_order": "none", "formation_energy_with_spin_orbit_eV_per_atom": -3.307, "band_gap_with_spin_orbit_eV": 4.14, "least_direct_gap_with_spin_orbit_eV": 4.17, "dimensions_of_bonding": 3, "is_polar": true, "nearest_neighbours_Å": {"B–O": 1.38, "Ca–F": 2.23, "Ra–O": 2.77}, "neighbours": {"Ra1": "8 O (6 at 2.85 to 3.00 and 2 at 3.53 Å) and 3 F (1 at 2.87 and 2 at 3.18 Å) [1 more O at 4.03 Å]", "Ra2": "7 O (6 at 2.77 to 2.93 and 1 at 3.33 Å) and 3 F (1 at 2.99, 1 at 3.00 and 1 at 3.31 Å) [1 more O at 3.87 Å]", "Ca1 and Ca2": "2 F at 2.23 to 2.24 Å and 5 O at 2.27 to 2.47 Å [distorted CaF₂O₅ pentagonal bipyramid]", "B1 and B2": "3 O at 1.38 to 1.39 Å", "O1": "1 B at 1.38 Å, 1 Ca at 2.33 Å and 2 Ra at 2.77 Å", "O2, O3 and O5": "1 B at 1.38 to 1.39 Å, 2 Ca at 2.38 to 2.47 Å and 2 Ra at 2.85 to 3.00 Å", "O4": "1 B at 1.38 Å, 1 Ca at 2.27 Å and 4 Ra (2 at 2.89 to 2.94 and 2 at 3.33 to 3.53 Å)", "F1": "2 Ca at 2.23 and 2.24 Å (175° apart) and 3 Ra (1 at 2.87 and 2 at 3.31 Å)", "F2": "2 Ca at 2.23 and 2.24 Å (176° apart) and 3 Ra (1 at 2.99, 1 at 3.00 and 1 at 3.18 Å)"}, "shortest_distances_of_other_pairs_Å": {"Ra–B": 3.37, "Ra–Ca": 3.66}, "lowest_mixture_of_other_formulas": [{"formula": "Ca3(BO3)2", "space_group": "R-3c", "share_of_atoms": 0.393, "formation_energy_eV_per_atom": -3.146, "structure_is_from": "the Materials Project"}, {"formula": "Ra2Ca(BO3)2", "space_group": "C2/m", "share_of_atoms": 0.393, "formation_energy_eV_per_atom": -3.034, "structure_is_by_analogy": true}, {"formula": "RaF2", "space_group": "Fm-3m", "share_of_atoms": 0.214, "formation_energy_eV_per_atom": -4.072}], "energy_above_that_mixture_meV_per_atom": -8}, "structure": {"cell": {"a": 8.943, "b": 15.985, "c": 4.464, "beta": 90.92}, "sites": [["Ra", "2a", 0, 0, 0], ["Ra", "4b", 0.076, 0.3513, 0.9601], ["Ca", "2a", 0.3318, 0, 0.5014], ["Ca", "4b", 0.4094, 0.3055, 0.459], ["B", "2a", 0.7118, 0, 0.4788], ["B", "4b", 0.2181, 0.1641, 0.4709], ["O", "2a", 0.583, 0, 0.6441], ["O", "4b", 0.1221, 0.0962, 0.4817], ["O", "4b", 0.1605, 0.2445, 0.4689], ["O", "4b", 0.277, 0.4256, 0.3973], ["O", "4b", 0.3712, 0.1524, 0.4626], ["F", "2a", 0.3204, 0, 0.0022], ["F", "4b", 0.4033, 0.3091, 0.9573]], "relaxed_in": "r²SCAN", "before_relaxation": {"source": "a guess, made by putting other elements into another crystal's structure, with its cell estimated from like compounds, by learned potentials and a fit to DFT's volumes", "space_group": "Cm", "cell": {"a": 8.955, "b": 16.021, "c": 4.485, "beta": 90.9}, "sites": [["Ra", "2a", 0, 0, 0], ["Ra", "4b", 0.0827, 0.3558, 0.9738], ["Ca", "2a", 0.3333, 0, 0.5028], ["Ca", "4b", 0.4189, 0.3036, 0.4711], ["B", "2a", 0.7205, 0, 0.4799], ["B", "4b", 0.2248, 0.1652, 0.4806], ["O", "2a", 0.5854, 0, 0.6249], ["O", "4b", 0.1284, 0.0972, 0.4857], ["O", "4b", 0.1681, 0.246, 0.4856], ["O", "4b", 0.2884, 0.4253, 0.4088], ["O", "4b", 0.3782, 0.1527, 0.4714], ["F", "2a", 0.3332, 0, 0.0047], ["F", "4b", 0.4124, 0.3042, 0.9695]]}}, "notes_on_the_results": {"notes": ["Through its 8 O and 3 F, Ra1 shares faces with 4 Ra and 6 Ca, edges with 2 B, and corners with 8 Ra and 4 B. Through its 7 O and 3 F, Ra2 shares faces with 3 Ra and 5 Ca, edges with 1 Ra, 1 Ca and 1 B, and corners with 6 Ra and 5 B. Through its 5 O and 2 F, Ca1 shares faces with 4 Ra, edges with 2 Ra and 2 B, and corners with 6 Ca and 1 B. Through its 5 O and 2 F, Ca2 shares faces with 6 Ra, edges with 2 B, and corners with 6 Ca and 1 B. Through its 3 O, B1 shares edges with 4 Ra, and corners with 2 Ra and 3 Ca. Through its 3 O, B2 shares edges with 3 Ca, and corners with 6 Ra.", "The formation energy is relative to bcc Ra, fcc Ca, α-rhombohedral B, O₂ molecules and F₂ molecules.", "The relaxed crystal is itself among the listed phases, one built by analogy with a form of BaCaBO₃F.", "No moments survive from a start with parallel spins.", "The band gap is indirect, from the zone-boundary point k = (0, 0, 0.5) to Γ. The least direct gap lies at Γ. Here k is in the reciprocal axes of the conventional cell."]}, "run_times": {"relaxation_and_ground_state": ["The learned potential PET-MAD, first guess at the structure, which DFT may not use (21 atoms): 16 s on 4 vCPUs (AMD EPYC).", "r²SCAN single point, 2 runs (21 atoms): 32 s (24 k-points) and 2.3 min (32 k-points, spin-polarised) on 4 vCPUs (Intel Xeon).", "r²SCAN single point (21 atoms, 144 k-points): 33 s on 16 vCPUs (AMD EPYC).", "r²SCAN relaxation (21 atoms, 32 k-points, 9 steps): 44 s on 16 vCPUs (AMD EPYC).", "r²SCAN single point with band energies (21 atoms, 32 k-points, bands at 81 k-points): 46 s on 16 vCPUs (Intel Xeon).", "r²SCAN single point with band energies (21 atoms, 32 k-points, bands at 20 k-points): 57 s on 4 vCPUs (Intel Xeon).", "r²SCAN+SOC single point with band energies (21 atoms, 24 k-points, bands at 10 k-points): 96 s on 16 vCPUs (Intel Xeon).", "Together these used 75 vCPU-minutes."]}}